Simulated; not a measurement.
{"molecule": "Ir(MeCp)(C2H4)", "what": "How (ethylene)(methylcyclopentadienyl)iridium ionises, takes up an electron and breaks into ions, in the gas", "formula": "C8H11Ir", "ligands": {"MeCp": "methylcyclopentadienyl", "C2H4": "ethylene"}, "about": "Each species is calculated as one molecule in vacuum, in its lowest form found. Molecules are chosen to fill series, and some have never been made.", "series": ["The ions of Ir(C2H4)X, in the gas", "The ions of Ir(MeCp)L (L neutral), in the gas", "The ions of Ir(MeCp)(C2H4)ₙ, in the gas", "Ions by the loss of X from Ir(C2H4)X, in the gas", "Ions by the loss of MeCp from Ir(MeCp)L (L neutral), in the gas", "Ions by the loss of MeCp from Ir(MeCp)(C2H4)ₙ, in the gas", "Ions by the loss of C2H4 from Ir(C2H4)X, in the gas", "Ions by the loss of L from Ir(MeCp)L (L neutral), in the gas"], "method": {"program": "PySCF 2.15.1, with density fitting. Our own code converges most of its orbitals, by direct minimisation, moves the atoms, and does some of its sums in a faster order.", "structures": "Relaxed in ωB97X-D3(BJ) and def2-TZVP (def2-SVP on C and H past 12 atoms), with core potentials beyond Kr, and with diffuse s and p functions for an anion. Differences of its forces gave the harmonic vibrations. Hirshfeld's charges and spins rest on spherical, spin-restricted Hartree–Fock atoms in their ground configurations, with fractional fillings.", "search": "A neutral's shapes, conformers and spins were searched with the learned potential OrbMol-v2, and then with DFT. Each ion was relaxed in its likely spins, first in def2-SVP, from the neutral's structure, from forms that the potential proposed and, with up to 8 atoms, from stretched and bent ones. It's the lowest form that any start reached, even if its bonds changed. Other isomers weren't searched for, and may lie lower.", "energies": "Differences of single points on those structures, with all electrons and scalar relativity (X2C), in x2c-TZVPPall with diffuse s, p and d functions (on H, x2c-TZVPall with a diffuse s). Each electronic state is the lowest found in ωB97X-D3(BJ), and the other methods start from it. Open shells are unrestricted, and so is a singlet where that was found to lower it. The main method is ωB97M-V, whose VV10 term is added after convergence, and B2GP-PLYP is a double hybrid. Each species has the spin that is lowest in ωB97M-V, unless all three other functionals put another lower. PBE0, and r²SCAN more so, tend to spread a hole or an extra electron too widely, which makes such ions too stable. An anion counts only if it holds its electron, in ωB97M-V and at its own structure, since the energy of one that doesn't depends on the basis.", "shared_terms": "Every method's value includes the same spin–orbit shift, from two-component X2C with Boettger's screening, in a split-valence basis, with 30% exact and 70% non-collinear Slater exchange, whose spin part is scaled where a transition metal's spin would otherwise change. In tests that scaling itself lowered a state by up to 0.14 eV (2% of an ionisation energy), and which states had it isn't recorded. The shift can also miss much of a degenerate level's lowering, which matters most in small radicals of heavy metals. Adiabatic values and thresholds are for 0 K, with the same unscaled zero-point energies. Vertical ones have none. An affinity is positive where the anion lies below the neutral.", "neutrals_whose_search_was_refined_in_PBE0-D3(BJ)_in_dft": ["Ir(MeCp)(C2H4)", "MeCp", "Ir(MeCp)", "C2H4"]}, "checks_against_measurements": ["On 24 measured vertical ionisation energies of transition metals' compounds (d⁰ and d¹⁰ halides and oxides, metallocenes and two carbonyls), ωB97M-V is off by a mean of 0.22 eV (2.3%), which passes the limit of 5% that was set beforehand, as do its trends. It had no case like this one, so this counts as unchecked.", "On 23 measured adiabatic ionisation energies of transition metals' compounds (small oxides, carbonyls, Cp compounds and three monofluorides), ωB97M-V is off by a mean of 0.22 eV (2.9%), which passes the limit of 5% that was set beforehand, as do its trends. It had no case like this one, so this counts as unchecked.", "On 36 measured adiabatic electron affinities of transition metals' compounds (mostly oxides and carbonyls, with only two halides), ωB97M-V is off by a mean of 0.20 eV (9.8%), which passes the limit of 12% that was set beforehand, as do its trends. It had no case like this one, so this counts as unchecked.", "On 14 measured vertical detachment energies (two thirds of them of metal halides' closed-shell anions), ωB97M-V is off by a mean of 0.13 eV (2.7%), but that is too few to judge. It gave no value for 1 more. Its mean signed error is -2.0%, and its largest is 0.22 eV. Its differences between related molecules are 17% off, and 5 of the 5 that are clearly not zero have the right sign. The other methods' mean errors are PBE0-D3(BJ) 11.1% on 14, r²SCAN-D4 15.0% on 14, B2GP-PLYP-D3(BJ) 5.4% on 14, CCSD(T) 1.2% on 14.", "On 16 measured thresholds of dissociative ionisation (of halomethanes, three hydrides and three carbonyls), ωB97M-V is off by a mean of 0.25 eV (2.1%), which passes the limit of 3% that was set beforehand, as do its trends. It had no case like this one, so this counts as unchecked.", "Vertical affinities and the other thresholds have no check of their own."], "check_of_the_search": "120 of these molecules, of up to 25 atoms, were drawn at random and calculated again from other starts, with twice the search. Of 63 main-group ones, 59 kept their ionisation energies and adiabatic affinity within 0.05 eV (about 0.5% of an ionisation energy), and in 1 a value changed by over 0.2 eV or only one search found the ion. Of 57 with a transition metal, 54 kept their ionisation energies and adiabatic affinity within 0.05 eV (about 0.5% of an ionisation energy), and in none a value changed by over 0.2 eV or only one search found the ion.", "check_in_a_second_code": "Psi4 1.11 repeated ωB97M-V's single points for 56 small molecules drawn at random, from its own first guess and with no search for the electronic state. Of 99 adiabatic ionisation energies and affinities, 88 agree within 0.02 eV (about 0.2% of an ionisation energy, or 1% of an affinity), and 9 differ by over 0.1 eV. In 8 of those Psi4's total energies are the higher, as they would be if it stopped in a higher state. The median difference is 0.3 meV. ", "doubts": ["Some of these results are doubtful; see the notes after them."], "ionisation": {"vertical_ionisation_energy": {"eV": {"ωB97M-V": 7.02, "PBE0-D3(BJ)": 6.94, "r²SCAN-D4": 6.87, "B2GP-PLYP-D3(BJ)": 7.04}, "agreement": "They agree on its sign, and span 0.17 eV (2% of ωB97M-V's).", "of_which_eV": {"spin–orbit": -0.06}}, "adiabatic_ionisation_energy": {"eV": {"ωB97M-V": 6.68, "PBE0-D3(BJ)": 6.65, "r²SCAN-D4": 6.64, "B2GP-PLYP-D3(BJ)": 6.72}, "agreement": "They agree on its sign, and span 0.08 eV (1% of ωB97M-V's).", "of_which_eV": {"zero-point": 0.03, "spin–orbit": -0.04}}, "the_ion's_relaxation_from_the_neutral's_structure_in_ωB97M-V_eV": -0.38, "the_orbital_that_is_emptied_in_ωB97M-V": {"percent_on": {"Ir 5d": 49, "C 2p": 47}, "rms_radius_Å": 1.8, "without_that_electron_it_is_a": "doublet"}}, "attachment": {"vertical_electron_affinity": {"eV": {"ωB97M-V": 0.47, "PBE0-D3(BJ)": 0.48, "r²SCAN-D4": 0.53, "B2GP-PLYP-D3(BJ)": 0.51}, "agreement": "They agree on its sign, and span 0.06 eV (13% of ωB97M-V's).", "of_which_eV": {"spin–orbit": -0.04}}, "adiabatic_electron_affinity": {"eV": {"ωB97M-V": 0.82, "PBE0-D3(BJ)": 0.77, "r²SCAN-D4": 0.84, "B2GP-PLYP-D3(BJ)": 0.77}, "agreement": "They agree on its sign, and span 0.07 eV (9% of ωB97M-V's).", "of_which_eV": {"zero-point": 0.09, "spin–orbit": -0.04}}, "anion's_vertical_detachment_energy": {"eV": {"ωB97M-V": 1.04, "PBE0-D3(BJ)": 1.02, "r²SCAN-D4": 1.05, "B2GP-PLYP-D3(BJ)": 1.04}, "agreement": "They agree on its sign, and span 0.03 eV (3% of ωB97M-V's).", "of_which_eV": {"spin–orbit": -0.08}}, "the_ion's_relaxation_from_the_neutral's_structure_in_ωB97M-V_eV": -0.26, "the_extra_electron's_orbital_in_the_relaxed_anion_in_ωB97M-V": {"percent_on": {"Ir 5d": 54, "C 2p": 33, "H 1s": 4, "Ir 6s": 4}, "rms_radius_Å": 1.9, "without_that_electron_it_is_a": "singlet"}}, "breaking": {"a_threshold_is": "The least energy that an electron has to bring, for two parts at rest in their lowest forms. An ion can appear later than that, since no barrier or rate of breaking is calculated, and attachment happens only at the molecule's resonances, which aren't calculated either. A negative threshold means that the step gives out energy. To break a bond into neutrals or an ion pair, an electron usually has to excite the molecule first, which can take several eV more than the energy given. Only the breaks that are listed were calculated, and another, such as one within a ligand or the loss of H2 or HX, may need less.", "breaks": [{"parts": [{"species": "Ir(C2H4)", "name": "(ethylene)iridium", "spins": {"Ir(C2H4)": "doublet", "Ir(C2H4)⁺": "triplet", "Ir(C2H4)⁻": "singlet"}, "in_ωB97M-V_eV": {"adiabatic ionisation energy": 7.45, "adiabatic electron affinity": 0.48}}, {"species": "MeCp", "name": "methylcyclopentadienyl radical", "spins": {"MeCp": "doublet", "MeCp⁺": "triplet", "MeCp⁻": "singlet"}, "in_ωB97M-V_eV": {"adiabatic ionisation energy": 8.0, "adiabatic electron affinity": 1.6}}], "thresholds": [{"bond dissociation energy at 0 K": "Ir(MeCp)(C2H4) → Ir(C2H4) + MeCp", "eV": {"ωB97M-V": 3.89, "PBE0-D3(BJ)": 3.92, "r²SCAN-D4": 3.85, "B2GP-PLYP-D3(BJ)": 4.14}, "agreement": "They agree on its sign, and span 0.29 eV (7% of ωB97M-V's).", "of_which_eV": {"zero-point": -0.13, "spin–orbit": -0.13}}, {"dissociative ionisation": "e⁻ + Ir(MeCp)(C2H4) → Ir(C2H4)⁺ + MeCp + 2 e⁻", "eV": {"ωB97M-V": 11.34, "PBE0-D3(BJ)": 11.4, "r²SCAN-D4": 11.41, "B2GP-PLYP-D3(BJ)": 11.79}, "agreement": "They agree on its sign, and span 0.45 eV (4% of ωB97M-V's).", "of_which_eV": {"zero-point": -0.12, "spin–orbit": -0.19}, "dissociation_energy_of_Ir(MeCp)(C2H4)⁺_into_these_in_ωB97M-V_eV": 4.66}, {"dissociative ionisation": "e⁻ + Ir(MeCp)(C2H4) → Ir(C2H4) + MeCp⁺ + 2 e⁻", "eV": {"ωB97M-V": 11.89, "PBE0-D3(BJ)": 11.83, "r²SCAN-D4": 11.7, "B2GP-PLYP-D3(BJ)": 12.02}, "agreement": "They agree on its sign, and span 0.32 eV (3% of ωB97M-V's).", "of_which_eV": {"zero-point": -0.1, "spin–orbit": -0.13}, "dissociation_energy_of_Ir(MeCp)(C2H4)⁺_into_these_in_ωB97M-V_eV": 5.21}, {"dissociative attachment": "e⁻ + Ir(MeCp)(C2H4) → Ir(C2H4)⁻ + MeCp", "eV": {"ωB97M-V": 3.41, "PBE0-D3(BJ)": 3.28, "r²SCAN-D4": 3.09, "B2GP-PLYP-D3(BJ)": 3.69}, "agreement": "They agree on its sign, and span 0.60 eV (18% of ωB97M-V's).", "of_which_eV": {"zero-point": -0.17, "spin–orbit": 0.04}, "dissociation_energy_of_Ir(MeCp)(C2H4)⁻_into_these_in_ωB97M-V_eV": 4.23}, {"dissociative attachment": "e⁻ + Ir(MeCp)(C2H4) → Ir(C2H4) + MeCp⁻", "eV": {"ωB97M-V": 2.29, "PBE0-D3(BJ)": 2.38, "r²SCAN-D4": 2.35, "B2GP-PLYP-D3(BJ)": 2.48}, "agreement": "They agree on its sign, and span 0.19 eV (8% of ωB97M-V's).", "of_which_eV": {"zero-point": -0.15, "spin–orbit": -0.13}, "dissociation_energy_of_Ir(MeCp)(C2H4)⁻_into_these_in_ωB97M-V_eV": 3.11}, {"ion pair": "e⁻ + Ir(MeCp)(C2H4) → Ir(C2H4)⁺ + MeCp⁻ + e⁻", "eV": {"ωB97M-V": 9.74, "PBE0-D3(BJ)": 9.86, "r²SCAN-D4": 9.91, "B2GP-PLYP-D3(BJ)": 10.13}, "agreement": "They agree on its sign, and span 0.39 eV (4% of ωB97M-V's).", "of_which_eV": {"zero-point": -0.14, "spin–orbit": -0.19}}]}, {"parts": [{"species": "Ir(MeCp)", "name": "(methylcyclopentadienyl)iridium", "spins": {"Ir(MeCp)": "triplet", "Ir(MeCp)⁺": "doublet", "Ir(MeCp)⁻": "quartet"}, "in_ωB97M-V_eV": {"adiabatic ionisation energy": 6.18, "adiabatic electron affinity": 1.07}}, {"species": "C2H4", "name": "ethylene", "spins": {"C2H4": "singlet", "C2H4⁺": "doublet"}, "in_ωB97M-V_eV": {"adiabatic ionisation energy": 10.23}, "notes": ["No form of C2H4⁻ was found that holds its electron and lies less than 1 eV above C2H4, in ωB97X-D3(BJ) and without zero-point energy."]}], "thresholds": [{"bond dissociation energy at 0 K": "Ir(MeCp)(C2H4) → Ir(MeCp) + C2H4", "eV": {"ωB97M-V": 2.97, "PBE0-D3(BJ)": 3.12, "r²SCAN-D4": 3.07, "B2GP-PLYP-D3(BJ)": 3.25}, "agreement": "They agree on its sign, and span 0.28 eV (9% of ωB97M-V's).", "of_which_eV": {"zero-point": -0.11, "spin–orbit": -0.07}}, {"dissociative ionisation": "e⁻ + Ir(MeCp)(C2H4) → Ir(MeCp)⁺ + C2H4 + 2 e⁻", "eV": {"ωB97M-V": 9.15, "PBE0-D3(BJ)": 9.34, "r²SCAN-D4": 9.45, "B2GP-PLYP-D3(BJ)": 9.38}, "agreement": "They agree on its sign, and span 0.30 eV (3% of ωB97M-V's).", "of_which_eV": {"zero-point": -0.09, "spin–orbit": -0.05}, "dissociation_energy_of_Ir(MeCp)(C2H4)⁺_into_these_in_ωB97M-V_eV": 2.47}, {"dissociative ionisation": "e⁻ + Ir(MeCp)(C2H4) → Ir(MeCp) + C2H4⁺ + 2 e⁻", "eV": {"ωB97M-V": 13.2, "PBE0-D3(BJ)": 13.33, "r²SCAN-D4": 13.24, "B2GP-PLYP-D3(BJ)": 13.53}, "agreement": "They agree on its sign, and span 0.33 eV (3% of ωB97M-V's).", "of_which_eV": {"zero-point": -0.17, "spin–orbit": -0.07}, "dissociation_energy_of_Ir(MeCp)(C2H4)⁺_into_these_in_ωB97M-V_eV": 6.52}, {"dissociative attachment": "e⁻ + Ir(MeCp)(C2H4) → Ir(MeCp)⁻ + C2H4", "eV": {"ωB97M-V": 1.89, "PBE0-D3(BJ)": 2.04, "r²SCAN-D4": 1.9, "B2GP-PLYP-D3(BJ)": 2.14}, "agreement": "They agree on its sign, and span 0.25 eV (13% of ωB97M-V's).", "of_which_eV": {"zero-point": -0.13, "spin–orbit": 0.0}, "dissociation_energy_of_Ir(MeCp)(C2H4)⁻_into_these_in_ωB97M-V_eV": 2.72}, {"ion pair": "e⁻ + Ir(MeCp)(C2H4) → Ir(MeCp)⁻ + C2H4⁺ + e⁻", "eV": {"ωB97M-V": 12.13, "PBE0-D3(BJ)": 12.25, "r²SCAN-D4": 12.07, "B2GP-PLYP-D3(BJ)": 12.42}, "agreement": "They agree on its sign, and span 0.35 eV (3% of ωB97M-V's).", "of_which_eV": {"zero-point": -0.2, "spin–orbit": 0.0}}]}], "notes": ["In ωB97M-V the lowest dissociative ionisation here is e⁻ + Ir(MeCp)(C2H4) → Ir(MeCp)⁺ + C2H4 + 2 e⁻, at 9.15 eV. It's the lowest in the other methods too.", "In ωB97M-V the lowest dissociative attachment here is e⁻ + Ir(MeCp)(C2H4) → Ir(MeCp)⁻ + C2H4, at 1.89 eV. It's the lowest in the other methods too."]}, "structures": [{"species": "Ir(MeCp)(C2H4)", "spin": "singlet", "in_ωB97X-D3(BJ)": {"parts": [{"part": "Ir", "count": 1, "Hirshfeld_charge_e": 0.14}, {"part": "MeCp", "count": 1, "distances_Å": {"Ir–C": [2.062, 2.2, 2.206, 2.244, 2.248]}, "Hirshfeld_charge_e": 0.06}, {"part": "C2H4", "count": 1, "distances_Å": {"Ir–C": [2.064, 2.064]}, "Hirshfeld_charge_e": -0.2}], "angles_degrees": {"C2H4–Ir–MeCp": [155]}, "zero_point_energy_eV": 4.524, "atoms_Å": "Ir 0.000 0.000 0.000; C -0.315 1.969 -0.930; C -1.474 1.425 -0.223; C -2.819 1.157 -0.829; C -1.168 1.432 1.205; C 0.186 1.796 1.333; C 0.709 2.133 0.021; H -0.254 2.163 -2.000; H -2.714 0.797 -1.862; H -3.424 2.079 -0.843; H -3.361 0.397 -0.249; H -1.852 1.156 2.007; H 0.757 1.824 2.260; H 1.731 2.451 -0.184; C -0.621 -1.969 0.037; C -0.062 -1.628 -1.269; H -0.008 -2.602 0.696; H -1.695 -2.154 0.161; H -0.703 -1.550 -2.155; H 0.936 -2.026 -1.507"}}, {"species": "Ir(MeCp)(C2H4)⁺", "spin": "doublet", "⟨S²⟩_in_ωB97M-V": 0.76, "spins_relaxed": ["doublet", "quartet"], "starts_relaxed": {"by the learned potential": 32, "by DFT": 4}, "in_ωB97X-D3(BJ)": {"parts": [{"part": "Ir", "count": 1, "Hirshfeld_charge_e": 0.35, "Hirshfeld_spin": 0.57}, {"part": "MeCp", "count": 1, "distances_Å": {"Ir–C": [2.094, 2.158, 2.178, 2.216, 2.262]}, "Hirshfeld_charge_e": 0.51, "Hirshfeld_spin": 0.24}, {"part": "C2H4", "count": 1, "distances_Å": {"Ir–C": [2.138, 2.148]}, "Hirshfeld_charge_e": 0.14, "Hirshfeld_spin": 0.19}], "angles_degrees": {"C2H4–Ir–MeCp": [140]}, "zero_point_energy_eV": 4.552, "atoms_Å": "Ir 0.000 0.000 0.000; C -0.172 1.816 -1.153; C -1.416 1.472 -0.461; C -2.738 1.216 -1.109; C -1.158 1.577 0.958; C 0.224 1.900 1.119; C 0.811 2.104 -0.172; H -0.043 1.866 -2.235; H -2.620 0.710 -2.077; H -3.236 2.182 -1.292; H -3.390 0.615 -0.460; H -1.887 1.410 1.751; H 0.749 2.000 2.070; H 1.855 2.354 -0.365; C -0.995 -1.848 -0.409; C -0.210 -1.498 -1.525; H -0.602 -2.576 0.317; H -2.085 -1.754 -0.428; H -0.663 -1.119 -2.446; H 0.787 -1.946 -1.652"}}, {"species": "Ir(MeCp)(C2H4)⁻", "spin": "doublet", "⟨S²⟩_in_ωB97M-V": 0.75, "starts_relaxed": {"by the learned potential": 28, "by DFT": 3}, "in_ωB97X-D3(BJ)": {"parts": [{"part": "Ir", "count": 1, "Hirshfeld_charge_e": -0.02, "Hirshfeld_spin": 0.74}, {"part": "MeCp", "count": 1, "distances_Å": {"Ir–C": [2.248, 2.254, 2.256, 2.268, 2.273]}, "Hirshfeld_charge_e": -0.51, "Hirshfeld_spin": 0.19}, {"part": "C2H4", "count": 1, "distances_Å": {"Ir–C": [2.071, 2.075]}, "Hirshfeld_charge_e": -0.47, "Hirshfeld_spin": 0.07}], "angles_degrees": {"C2H4–Ir–MeCp": [166]}, "zero_point_energy_eV": 4.43, "atoms_Å": "Ir 0.000 0.000 0.000; C -0.230 2.055 -0.932; C -1.347 1.798 -0.067; C -2.794 1.780 -0.474; C -0.845 1.663 1.269; C 0.587 1.805 1.217; C 0.968 2.052 -0.139; H -0.290 2.229 -2.007; H -2.902 1.398 -1.502; H -3.247 2.789 -0.434; H -3.373 1.117 0.188; H -1.448 1.513 2.165; H 1.264 1.756 2.070; H 1.980 2.232 -0.499; C -0.705 -1.896 -0.445; C 0.669 -1.718 -0.952; H -0.851 -2.586 0.404; H -1.535 -1.976 -1.167; H 0.834 -1.671 -2.041; H 1.474 -2.283 -0.453"}}], "notes_on_the_results": {"doubts": ["The triplet of Ir(C2H4)⁻ lies too close to its singlet to be sure of its spin.", "In ωB97M-V, Ir(C2H4)⁻ is a mixture of spins (⟨S²⟩ is 0.20, against 0.00 for a pure singlet), and no energy is corrected for that.", "The methods disagree on the spin of MeCp⁺: the singlet is lower in ωB97M-V, by up to 0.04 eV. The relaxed MeCp⁺ is taken as the triplet in every method."]}, "run_times": ["ωB97X-D3(BJ) relaxations of a neutral species, with its vibrations, and its single points in four functionals and with spin–orbit coupling, and its ions at that structure, its Hartree–Fock orbitals and its dipole in small fields, in PySCF (20 atoms): 1,080 s on 16 vCPUs (Intel Xeon).", "search over the ions' shapes, conformers and spins, with the learned potential OrbMol-v2, 5 runs (6 to 20 atoms): 25 to 146 s each on 4 vCPUs (AMD EPYC).", "ωB97X-D3(BJ) relaxations of a cation, with its vibrations, and its single points in four functionals and with spin–orbit coupling, in PySCF (20 atoms): 1,172 s on 16 vCPUs (AMD EPYC).", "ωB97X-D3(BJ) relaxations of an anion, with its vibrations, and its single points in four functionals and with spin–orbit coupling, in PySCF (20 atoms): 1,197 s on 16 vCPUs (AMD EPYC).", "search over shapes, conformers and spins, with the learned potential OrbMol-v2 (7 atoms): 26 s on 4 vCPUs (AMD EPYC).", "ωB97X-D3(BJ) relaxations of a neutral species, with its vibrations, and its single points in four functionals and with spin–orbit coupling, and its ions at that structure, its Hartree–Fock orbitals and its dipole in small fields, in PySCF, 3 runs (6 to 13 atoms): 58 to 1,186 s each on 4 vCPUs (AMD EPYC).", "ωB97X-D3(BJ) relaxations of a cation, with its vibrations, and its single points in four functionals and with spin–orbit coupling, in PySCF, 3 runs (6 to 13 atoms): 63 to 849 s each on 4 vCPUs (AMD EPYC).", "ωB97X-D3(BJ) relaxations of an anion, with its vibrations, and its single points in four functionals and with spin–orbit coupling, in PySCF, 2 runs (7 to 13 atoms): 534 to 897 s each on 4 vCPUs (AMD EPYC).", "ωB97X-D3(BJ) relaxations of a neutral species, with its vibrations, and its single points in four functionals and with spin–orbit coupling, and its ions at that structure, its Hartree–Fock orbitals and its dipole in small fields, in PySCF (14 atoms): 1,751 s on 8 vCPUs (AMD EPYC).", "ωB97X-D3(BJ) relaxations of a cation, with its vibrations, and its single points in four functionals and with spin–orbit coupling, in PySCF (14 atoms): 809 s on 8 vCPUs (AMD EPYC).", "ωB97X-D3(BJ) relaxations of an anion, with its vibrations, and its single points in four functionals and with spin–orbit coupling, in PySCF (14 atoms): 2,022 s on 8 vCPUs (AMD EPYC).", "ωB97X-D3(BJ) relaxations of an anion, in PySCF (6 atoms): 246 s on 4 vCPUs (Intel Xeon)."]}